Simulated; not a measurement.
{"formula": "SnMoO4", "space_group": "I4_1md", "property": "Bader charges", "method": {"name": "r²SCAN, with Bader's analysis of the density", "program": "our DFT code", "known_error": "In our tests on over 100 crystals, our DFT code's and VASP's mean charges of an element differed by 0.01 e in the median, and by about 0.3 e at most, in perchlorates, where our DFT code's match a calculation with all the electrons."}, "notes": ["Sites are numbered by element in the order of the structure's list, and are given only where an element's atoms differ by 0.05 e or more.", "A Bader charge is not an oxidation state: in a salt it's usually smaller, and in an alloy it also counts how the atoms share the space.", "Our own script averages the atoms' charges, and gives any maximum of the density on a bond between two like atoms of a non-metal or metalloid to those atoms.", "Electrons between the atoms, as in an electride, count as an atom's unless the density has a maximum there.", "The values leave out spin–orbit coupling.", "The remaining notes are on the crystal's structure and ground state.", "Without a U, r²SCAN can turn an insulating oxide or halide with moments into a metal.", "r²SCAN can give a metal moments that are too large, or that the real one lacks, and can choose the wrong order."], "structure": {"cell": {"a": 6.639, "c": 6.411}, "sites": [["Sn", "4a", 0, 0, 0], ["Mo", "4a", 0, 0, 0.5002], ["O", "8b", 0, 0.1931, 0.2509], ["O", "8b", 0, 0.1977, 0.7454]], "relaxed_in": "r²SCAN", "starting_structure": "a calculated one, made by putting other elements into a structure from the Materials Project or the Crystallography Open Database and relaxing it with the learned potential PET-OMat"}, "values": {"mean_charges_e": {"Sn": 2.6, "Mo": 2.35, "O": -1.24}, "charges_of_unlike_sites_e": {"O1": -1.26, "O2": -1.21}, "mean_basin_volumes_Å3": {"Sn": 9.9, "Mo": 10.7, "O": 12.5}}, "ground_state": {"method": "r²SCAN", "program": "our DFT code", "energy_above_hull_meV_per_atom": 72, "magnetic_order": "ferromagnetic"}, "run_times": {"this_property": ["Our DFT code, r²SCAN single point with Bader charges (12 atoms, 768 k-points, spin-polarised): 16 s on 16 vCPUs (AMD EPYC)."]}}